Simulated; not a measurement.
{"fragment": "H", "formula": "H", "covered_by": "P*, 6 in the cell, or 6.2 a nm²", "face": "CsCl-type RuSi(110)", "about": "Part of a network of reactions for the thermal atomic layer deposition of RuSi on itself. The slab was cut from the crystal at rev-vdW-DF2's lattice (a = 2.931 Å), and is 6.3 Å thick, with its lowest 50% of atoms held and Ru and Si outermost. In rev-vdW-DF2 it had the lowest surface energy of 8 endings of 5 low-index faces that aren't polar, each in its smallest cell, at chemical potentials midway between those of the film's equilibria with its two neighbouring solids. In rev-vdW-DF2's tests of this slab with Cl, CO and an adatom, a finer k-mesh than the energies' moved an energy of adsorption by up to 0.03 eV (1.5%), a wider cell (where the site was the same) by 0.02 eV (1.1%), and more held layers by 0.04 eV (2.2%), where the percentages are of those energies' mean size. The film is taken to be this form of the crystal, though it may grow in another, or be amorphous.", "method": "Plane-wave PAW DFT in our DFT code. rev-vdW-DF2 made the structures and vibrations, from starts that learned potentials proposed, and r²SCAN+rVV10, optB88-vdW and RPBE are single points on those structures. optB88-vdW is close kin to rev-vdW-DF2, so their agreement shows little. RPBE has no dispersion, so it binds large fragments too weakly, to the slab and to each other. A star marks what is adsorbed. Energies are electronic, with no zero-point energy unless they say so. PET-MAD ran with D3 dispersion. The slab is Ru32Si32, with its lowest 32 atoms held, in a cell of 0.97 nm² by 22.5 Å, with a dipole correction. Its k-mesh is 2×2 shifted for structures and 3×3 for energies, which are extrapolated from a Gaussian smearing of 0.2 eV. Each energy had a search for lower electronic states. rev-vdW-DF2's also tested for a magnet, and the other methods have spin only where it found one. In a bond or a structure the slab's atoms are marked (s) and the layer's (l), and z is from the slab's highest atom under the layer alone. Atoms count as bonded within 1.22 times the sum of their covalent radii plus 0.1 Å, and hollows of different stacking aren't told apart. Wavenumbers are with the slab held still, so by the reduced mass the stretch of a bond to one of its atoms is too low, by up to about half where that atom is much the lighter. The layer is held still too, so the stretch of a heavy atom's bond to one of its light atoms can be several times too low. The layer serves as the surface. Its atoms stay near their places in the lowest arrangement found in which all touch the slab, and none of the slab's moves by over about 1.8 Å. Each energy is taken against that layer alone. Whatever the equation names is added to the whole layer. Whether such a layer would form, or last at a process's temperature, isn't tested here.", "the_layer_alone_in_rev-vdW-DF2": {"copies_by_their_bonds": {"P to 2 Ru and 1 Si": 6}, "contacts_of_bonding_length_between_copies": {"P–P": 3}}, "known_errors": ["Against 9 binding energies of H, O and small molecules on Ru, Rh and Ir, derived from measurements, the mean absolute error was 0.33 eV (29% of the mean size) in rev-vdW-DF2, 0.49 (43%) in r²SCAN+rVV10, 0.33 (29%) in optB88-vdW and 0.29 (25%) in RPBE. In rev-vdW-DF2, all of them were too strong. RPBE's error is mostly that of NH₃ and two alkanes, which it binds too weakly or not at all. In rev-vdW-DF2, 7 differences between them of over 0.2 eV (0.61 on average) were 25% off, and 100% had the right sign. So rev-vdW-DF2 missed our pass mark (0.2 eV and 25%, with differences under 50% off and 85% right in sign). Trends between faces are barely tested. No measured case had a halogen, a precursor or a large ligand, or was on Mo or a compound.", "That check is of clean faces. Among spectators only two values were checked, water's binding among O on Ru and CO's barrier to burning among O on Rh (with 0.44 of a layer, against the measured 0.5), and the mean absolute error was 0.18 eV (20% of the mean size) in rev-vdW-DF2, 0.33 (37%) in r²SCAN+rVV10, 0.18 (21%) in optB88-vdW and 0.27 (30%) in RPBE. These are too few for a pass.", "A lower arrangement may exist. A fragment that is no step's reactant has seldom had such a start.", "Of 161 random states and tops on covered faces, a search twice as long from another seed found one lower by over 0.1 eV for 29 (18%), by 1.12 eV at most, and only a higher one for 25. It found one for 1 of the 2 that had none.", "In 14 random cases with no spin in the narrower cells, VASP's r²SCAN+rVV10 gave the saddles' heights over their two ends within 0.008 eV of this program's on average (1.0% of their mean size), and 0.04 eV at worst."], "search": "The learned potential PET-MAD relaxed 32 starts. Another learned potential relaxed the lowest again, with more starts. DFT relaxed 5 of the proposed structures.", "reaction": "0.5 H2(g) → H*", "its_energy_eV": {"covered": {"rev-vdW-DF2": -0.06, "r²SCAN+rVV10": -0.1, "optB88-vdW": -0.01, "RPBE": 0.08, "range": "0.18 eV, of values near zero (0.09 eV without RPBE)", "signs": "differ, but only by RPBE's"}, "clean": {"rev-vdW-DF2": -0.22, "r²SCAN+rVV10": -0.28, "optB88-vdW": -0.19, "RPBE": -0.09}}, "rise_from_the_clean_face_eV": {"rev-vdW-DF2": 0.16, "r²SCAN+rVV10": 0.17, "optB88-vdW": 0.18, "RPBE": 0.17, "range": "0.02 eV, 12% of their mean size (0.02 eV without RPBE)", "signs": "agree"}, "in_rev-vdW-DF2": {"bonded": "H to 1 Ru", "bonded_on_the_clean_face": "H to 1 Ru", "bonds_to_the_slab_Å": {"H1–Ru(s)": [1.63]}, "bader_charge_e": -0.13, "work_function_eV": {"the_layer_alone": 5.25, "with_it": 5.2}, "wavenumbers_cm-1": "402 530 1868", "structure_Å": "H1 0.00 0.00 1.46; Ru(s) 0.46 -0.66 0.03"}, "run_times": ["a search for a fragment's layers with the learned potential PET-MAD (84 atoms): 1,433 s on 16 vCPUs (AMD EPYC).", "anneals by molecular dynamics, and relaxations with a learned potential, and not DFT (70 atoms): 105 s on one shared H100.", "relaxations with a learned potential, and not DFT, 2 runs (70 to 71 atoms): 1 to 5 s each on one shared H100.", "rev-vdW-DF2 relaxation of a slab in our DFT code, 9 runs (70 to 71 atoms): 37 to 135 s each on 16 vCPUs (AMD EPYC, Intel Xeon).", "rev-vdW-DF2 single point on a slab in our DFT code, with a search for lower electronic states, 3 runs (70 to 71 atoms): 11 to 212 s each on 16 vCPUs (AMD EPYC).", "a search for a fragment's poses with the learned potential PET-MAD (71 atoms): 107 s on 16 vCPUs (Intel Xeon).", "r²SCAN+rVV10 single point on a slab in our DFT code, with a search for lower electronic states, 2 runs (70 to 71 atoms): 76 to 119 s each on 16 vCPUs (AMD EPYC).", "optB88-vdW single point on a slab in our DFT code, with a search for lower electronic states, 2 runs (70 to 71 atoms): 34 to 47 s each on 16 vCPUs (AMD EPYC, Intel Xeon).", "RPBE single point on a slab in our DFT code, with a search for lower electronic states, 2 runs (70 to 71 atoms): 22 to 27 s each on 16 vCPUs (AMD EPYC).", "rev-vdW-DF2 force constants of an adsorbate by finite differences in our DFT code (71 atoms): 133 s on 16 vCPUs (AMD EPYC)."]}